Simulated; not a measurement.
{"formula": "NiS", "space_group": "R3m", "property": "relaxed structure and ground state", "method": {"name": "B3LYP", "program": "dft", "in_general": "The crystal is relaxed with density functional theory in a plane-wave PAW code, using B3LYP, a hybrid functional that was fitted to molecules, with a fifth of exact exchange, with spin. DFT starts from a learned potential's guess (PET-MAD or PET-OMat) where that lies near the starting structure, and from the starting structure too where the guess goes far. A few collinear magnetic orders are tried wherever a moment survives, and the relaxation keeps the starting symmetry unless such an order lowers it. All this is at 0 K, for perfectly ordered crystals, without zero-point energy, spin–orbit coupling, a Hubbard U or long-range dispersion forces. Here r²SCAN relaxes each crystal first and searches its magnetic orders. B3LYP then relaxes it again on a coarser k-mesh, and its energy is corrected to the usual mesh by the change that r²SCAN shows between the two. In HSE06, where we tested it, that leaves an error of about 2 meV per atom in an insulator, and up to 20 in a metal. Where both functionals give a crystal no moments and a gap of over 0.15 eV, and r²SCAN shows that the coarser mesh displaces its structure, that is corrected in the same way.", "caveats": ["Elemental Ni's magnetic order and energy are in doubt, since its d orbitals have several states. In our tests in HSE06, a ferromagnet of lower symmetry lay 0.05 eV per atom below the cubic one that was compared."]}, "notes": ["B3LYP began from r²SCAN's result, and ran on a coarser k-mesh. Its energy is corrected to the usual mesh by the change that r²SCAN shows between the two, which in a metal leaves it uncertain by 5 to 20 meV per atom.", "Elemental Ni's magnetic order and energy are in doubt, since its d orbitals have several states. In our tests in HSE06, a ferromagnet of lower symmetry lay 0.05 eV per atom below the cubic one that was compared."], "caution": "Some of these results are doubtful; see the notes after them.", "values": {"volume_Å3_per_atom": 15.59, "density_g_per_cm3": 4.83, "formation_energy_eV_per_atom": -0.492, "band_gap_eV": 0.0, "magnetic_order": "ferrimagnetic", "net_spin_moment_μB_per_formula_unit": 0.04, "largest_atomic_spin_moment_μB": 1.14}, "structure": {"cell": {"a": 10.026, "c": 3.223}, "sites": [["Ni", "9b", 0.0859, 0.9141, 0], ["S", "9b", 0.2216, 0.7784, 0.1407]], "relaxed_in": "B3LYP", "starting_structure": "a measured one from the Crystallography Open Database", "before_relaxation": {"space_group": "R3m", "cell": {"a": 9.607, "c": 3.143}, "sites": [["Ni", "9b", 0.0877, 0.9123, 0], ["S", "9b", 0.2211, 0.7789, 0.1421]]}}, "measured": ["Measured at an unlisted temperature: a = 9.607 Å and c = 3.143 Å (Grice and Ferguson, The Canadian Mineralogist 12, 248, 1974; COD 9004078). The relaxed volume is 11.7% larger. In the measured cell, the relaxed fractional coordinates put every atom within 0.03 Å of its measured place."], "notes_on_the_results": {"notes": ["Relaxed NiS: space group R3m, 6 atoms in the primitive cell, 15.59 Å³ per atom, 4.83 g/cm³", "Neighbours: Ni has 5 S (2 at 2.33, 1 at 2.40 and 2 at 2.44 Å) and 2 Ni at 2.58 Å. S has 5 Ni (2 at 2.33, 1 at 2.40 and 2 at 2.44 Å).", "Formation energy: −0.492 eV per atom, from ferromagnetic fcc Ni (space group Fm-3m) and orthorhombic S₈ (space group Fddd).", "Magnetism: ferrimagnetic, with a net moment of 0.04 μB per formula unit (μ₀M = 0.016 T). Spins are parallel out to 2.58 Å, and opposed in all of the Ni–Ni pairs at 3.22 Å and in all at 3.93 Å. The moments within atomic spheres, whose radii are about 0.4 of each atom's shortest bond and so grow with it, are Ni 1.14 and −1.10 μB. r²SCAN searched the magnetic orders from seven collinear starts, and its best with opposed spins was then relaxed in B3LYP, as were parallel spins. In B3LYP it lies 279 meV per Ni below them, give or take 40 on these k-meshes. In r²SCAN itself, the best order with opposed spins lies 4.7 meV per Ni below parallel spins.", "r²SCAN had relaxed the crystal to 13.87 Å³ per atom.", "Band gap (B3LYP): none, so it is a metal. The run keeps the crystal's symmetry, so it would miss a gap that needs orbitals or charges to order."], "on_the_method": {"caveats": ["Its ground state is ferrimagnetic by opposed spins, unequal in size or number, on sites that are all alike in the starting structure."]}}, "run_times": {"this_calculation": ["r²SCAN single point, 8 runs: from 6 s (6 atoms, 432 k-points, light settings) to 16 s (6 atoms, 432 k-points, spin-polarised, light settings) on 4 vCPUs (AMD EPYC), summing to 83 s.", "r²SCAN single point, 7 runs (12 atoms, spin-polarised): from 13 s (8×8×8 k-mesh) to 35 s (640 k-points) on 16 vCPUs, summing to 2.2 min.", "r²SCAN relaxation (6 atoms, 540 k-points, 6 steps): 15 s on 4 vCPUs (AMD EPYC).", "r²SCAN relaxation (12 atoms, 224 k-points, spin-polarised, 6 steps): 24 s on 16 vCPUs (AMD EPYC).", "r²SCAN single point (12 atoms, 216 k-points, spin-polarised, light settings): 2.6 min on 16 vCPUs (Intel Xeon).", "r²SCAN+U single point, 9 runs: from 6 s (6 atoms, 432 k-points, light settings) to 23 s (6 atoms, 1,280 k-points, spin-polarised) on 4 vCPUs (AMD EPYC), summing to 1.7 min.", "r²SCAN+U single point, 7 runs (12 atoms, spin-polarised): from 7 s to 45 s (both of those: 216 k-points, light settings) on 16 vCPUs, summing to 2.5 min.", "r²SCAN+U search for the lowest filling of the orbitals, 2 runs (spin-polarised, light settings): 12 s (6 atoms, 45 k-points) and 14 s (12 atoms, 3×3×3 k-mesh) on 4 vCPUs (AMD EPYC).", "B3LYP single point, 8 runs: from 44 s (6 atoms, 160 k-points) to 2.3 h (12 atoms, 80 k-points, spin-polarised) on 16 vCPUs, summing to 6.8 h.", "PBEsol+U single point, 3 runs (12 atoms, 3×3×3 k-mesh, spin-polarised): 5 s each on 4 vCPUs (AMD EPYC), summing to 15 s.", "PBEsol+U search for the lowest filling of the orbitals (12 atoms, 3×3×3 k-mesh, spin-polarised, light settings): 10 s on 4 vCPUs (AMD EPYC).", "B3LYP relaxation, 2 runs (12 atoms, 80 k-points, spin-polarised): 3.8 h (6 steps) and 5.9 h (7 steps) on 16 vCPUs (Intel Xeon).", "Together these used 266 vCPU-hours."]}}